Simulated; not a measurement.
{"title": "The residual resistivity of TiSi2 (C54) with C between the sites, 6.2 for each 100 of all its sites", "composition, at.%": {"Ti": 31.4, "Si": 62.8, "C": 5.8}, "the perfect crystal": "TiSi2 (C54), Fddd (70)", "series": ["The residual resistivity of TiSi2 (C54) with C between the sites", "The residual resistivity of TiSi2 (C54) with defects, about 6 for each 100 of all the crystal's sites", "The residual resistivity of conductors with C between the sites, about 6 for each 100 of all the crystal's sites"], "method": "The Kubo–Greenwood formula, summed by our own script on the levels and velocities of plane-wave PAW DFT in VASP 6.6.1, in r²SCAN, PBEsol and LDA, all on structures that PBEsol relaxed at 520 eV on 2×2×2 k-points. Each method has one self-consistent run on each cell, on 8 other inequivalent k-points, at 400 eV, with a Gaussian smearing of 0.1 eV and the PBE PAW datasets C, Si and Ti_pv. The runs have no spin, and no moments were tried. A periodic cell conducts perfectly by itself, so each one's conductivity, as a mean over directions, was summed with an added scattering rate η of 0.1 to 0.5 eV (a Lorentzian's half width), and fitted to 1/(ρ + aη) + cη. The result is the cells' mean ρ, and the extrapolation is our own. The atoms are at rest, so it leaves out phonons, as well as grain boundaries, surfaces, spin–orbit coupling and localisation beyond the cell.", "structures found by": "Three supercells of different shapes each had 70 Ti and 140 Si sites. In each, 13 C atoms were put at random, but at least 2.45 Å apart, on images of one place. That place is the lowest that the learned potential PET-MAD found for a lone one, by relaxing it from 8 holes and points between neighbours. Each cell was shaken and relaxed on PET-MAD, and PBEsol then relaxed its atoms and its cell. The disorder is frozen in, and wasn't annealed. We didn't calculate whether the crystal would hold so much, or would hold it in this form, so a real film may instead have other defects, clusters or a second phase.", "our tests": "We compared about 680 of our results with about 3 defects for each 100 sites, in PBEsol, with the dilute limit by another method and program, which they needn't match exactly. In hosts with ample carriers, about 530 defects with no spin gave a median of 0.99 times that limit, with four fifths between 0.78 and 1.22 times, and all between 0.3 and 2.5. Another 70 weak scatterers, whose limit is under 5 µΩ·cm, gave 0.8 to 2.3 times, and 34 that were run with spin 0.2 to 1.9. In semimetals and other hosts with few carriers, 46 gave 0.1 to 3.3 times. That leaves out the cases that we call unresolved and ten whose guests lay in another place, and no larger amount was compared. The functionals share these errors, so their spread is no bound on them.", "lab check": "This method narrowly passed its lab check on crystals. r²SCAN (or PBEsol, for three with moments) was off by a factor of 1.32 on average, where our limit for passing is 1.35, against the measured residual resistivities of 21 crystals with 2 to 26% of vacancies or solutes. It gave 0.6 to 1.3 times the measured value, but 3.5 times for one nitride whose perfect crystal is unstable. It put in the right order all ten pairs that differ only in amount, and whose measured values differ by over 20%. None had interstitials or exchanged atoms, and none was of NiAl, TiN, Ru, Mo, Rh or Ir.", "doubts": ["Some of these results are doubtful; see the notes after them."], "results": {"r²SCAN": {"the residual resistivity, in µΩ·cm": 128, "the same from each cell alone, µΩ·cm": [152, 116, 114], "the same from η of 0.2 to 0.6 eV, µΩ·cm": 137, "the same for the perfect crystal, which should give zero, µΩ·cm": 1.1, "states at the Fermi level, per eV and atom": 0.28, "the perfect crystal's states there": 0.36}, "PBEsol": {"the residual resistivity, in µΩ·cm": 128, "the same from each cell alone, µΩ·cm": [153, 115, 116], "the same from η of 0.2 to 0.6 eV, µΩ·cm": 138, "the same for the perfect crystal, which should give zero, µΩ·cm": 1.4, "states at the Fermi level, per eV and atom": 0.3, "the perfect crystal's states there": 0.39}, "LDA": {"the residual resistivity, in µΩ·cm": 130, "the same from each cell alone, µΩ·cm": [156, 116, 119], "the same from η of 0.2 to 0.6 eV, µΩ·cm": 139, "the same for the perfect crystal, which should give zero, µΩ·cm": 1.4, "states at the Fermi level, per eV and atom": 0.3, "the perfect crystal's states there": 0.4}}, "the methods' range, as % of their mean": 2, "the resistivity over the number of defects for each 100 of all the sites, µΩ·cm": {"r²SCAN": 21, "PBEsol": 21, "LDA": 21}, "each element's rough share of the states at the Fermi level within the atoms' spheres, in r²SCAN, %": {"Ti": 80, "Si": 17, "C": 3}, "the relaxed cells, in PBEsol": {"density, g/cm³": 4.2, "the perfect crystal's density, g/cm³": 4.18, "swelling over the perfect crystal with as many sites, % by volume (unsure by 0.5 points or more)": 1.7, "a guest's mean number of host atoms within 1.25 times its distance from the second nearest": {"Si": 3.9, "Ti": 0.4}, "the largest principal strain of any cell against the perfect crystal, at equal volumes, % (unsure by up to 2 points)": 3.1, "rms move of the atoms from their sites, Å": 0.16, "shortest and typical distance from an atom of the first element to the nearest of the second, Å": {"C–C": [2.81, 3.49], "C–Ti": [1.95, 2.42], "C–Si": [1.78, 1.9], "Ti–Ti": [2.95, 3.14], "Ti–Si": [2.39, 2.55], "Si–Si": [2.37, 2.48]}}, "the first cell": {"vectors, Å": [[-4.698, -12.187, 4.36], [4.678, 4.119, 13.226], [-11.721, 8.145, 4.449]], "atoms, Å": [["C", -3.53, -2.04, 7.56], ["C", 1.15, 2.13, 10.06], ["C", -5.87, 2.06, 5.66], ["C", 2.32, 0.05, 14.18], ["C", -5.89, -1.97, 18.88], ["C", -3.44, -1.92, 14.46], ["C", -10.53, -2.08, 10.03], ["C", -12.89, 2.01, 11.97], ["C", -10.56, 6.34, 10.17], ["C", -2.35, -3.96, 16.67], ["C", -4.66, -8.09, 7.83], ["C", -10.6, 2.23, 14.46], ["C", -9.46, 4.56, 12.46], ["Si", -15.23, -3.29, 11.02], ["Si", -3.5, -8.9, 6.35], ["Si", -14.08, -2.76, 13.22], ["Si", -2.36, -5.29, 8.97], ["Si", -3.6, -3.56, 6.39], ["Si", -3.39, -0.57, 6.36], ["Si", -2.25, -2.77, 8.92], ["Si", -2.38, 2.76, 8.87], ["Si", -1.22, 0.76, 6.55], ["Si", -1.18, 3.39, 6.7], ["Si", -0.11, 1.36, 8.67], ["Si", -4.72, -5.34, 13.25], ["Si", -3.51, -7.39, 11.08], ["Si", -3.57, -4.74, 11.09], ["Si", -2.37, -6.75, 13.25], ["Si", -2.27, -1.21, 13.04], ["Si", -1.17, -3.27, 11.08], ["Si", -1.15, -0.62, 10.97], ["Si", -0.03, -2.68, 13.25], ["Si", -0.05, 2.77, 13.3], ["Si", 1.2, 0.6, 11.2], ["Si", 1.06, 3.61, 11.28], ["Si", 2.28, 1.6, 13.07], ["Si", -2.44, -5.49, 17.83], ["Si", -1.19, -7.3, 15.44], ["Si", -1.15, -4.73, 15.22], ["Si", -4.68, -10.86, 4.38], ["Si", -4.73, -5.4, 4.49], ["Si", 1.15, -3.25, 15.37], ["Si", 1.07, -0.71, 15.6], ["Si", -2.37, -6.76, 4.28], ["Si", -2.32, -1.35, 4.33], ["Si", -1.13, -3.3, 2.27], ["Si", -1.13, -0.73, 2.17], ["Si", -11.64, 5.38, 8.73], ["Si", -4.8, -9.6, 8.99], ["Si", -5.77, 0.55, 6.82], ["Si", -5.93, 3.55, 6.87], ["Si", -4.69, 1.32, 8.88], ["Si", -9.4, -5.38, 13.25], ["Si", -3.51, 4.78, 6.7], ["Si", -8.2, -4.79, 11.07], ["Si", -2.35, 5.38, 8.89], ["Si", -7.1, -1.3, 13.2], ["Si", -5.94, -3.34, 10.93], ["Si", -5.92, -0.71, 11.09], ["Si", -4.79, -2.74, 12.99], ["Si", -4.74, 2.76, 13.21], ["Si", -3.51, 0.73, 11.04], ["Si", -3.53, 3.35, 11.08], ["Si", -2.35, 1.33, 13.25], ["Si", -2.37, 6.92, 13.25], ["Si", -1.21, 4.83, 11.05], ["Si", -5.92, -4.77, 15.43], ["Si", -0.03, 5.45, 13.23], ["Si", -4.65, -1.25, 17.51], ["Si", -3.71, -3.54, 15.34], ["Si", -3.53, -0.4, 15.59], ["Si", -2.38, -2.44, 17.8], ["Si", -7.01, -1.29, 4.4], ["Si", -1.19, 0.79, 15.46], ["Si", -1.19, 3.4, 15.42], ["Si", -4.68, -2.7, 4.37], ["Si", -4.63, 2.75, 4.27], ["Si", -3.51, 0.71, 2.2], ["Si", -8.13, -8.78, 6.6], ["Si", -2.37, 1.3, 4.39], ["Si", -7.04, -5.36, 8.88], ["Si", -5.9, -7.38, 6.49], ["Si", -5.89, -4.83, 6.69], ["Si", -4.61, -6.6, 9.05], ["Si", -4.75, -1.27, 8.97], ["Si", -8.22, 4.81, 6.59], ["Si", -12.86, -4.74, 10.95], ["Si", -7.08, 5.38, 8.86], ["Si", -11.77, -1.34, 13.24], ["Si", -10.48, -3.54, 11.27], ["Si", -10.64, -0.58, 11.19], ["Si", -9.42, -2.65, 13.26], ["Si", -9.34, 2.68, 12.96], ["Si", -8.24, 0.7, 11.01], ["Si", -8.2, 3.31, 10.83], ["Si", -7.06, 1.32, 13.21], ["Si", -7.01, 6.93, 13.22], ["Si", -5.91, 4.81, 11.04], ["Si", -5.89, 7.44, 11.05], ["Si", -4.75, 5.44, 13.22], ["Si", -9.39, -1.23, 17.63], ["Si", -8.28, -3.33, 15.34], ["Si", -8.19, -0.68, 15.43], ["Si", -7.08, -2.69, 17.4], ["Si", -7.05, 2.8, 17.56], ["Si", -5.92, 0.8, 15.41], ["Si", -5.91, 3.41, 15.38], ["Si", -4.69, 1.33, 17.61], ["Si", -9.37, 2.75, 4.38], ["Si", -3.59, 4.84, 15.34], ["Si", -3.52, 7.47, 15.44], ["Si", -7.08, 1.28, 4.21], ["Si", -11.71, -5.4, 8.85], ["Si", -10.47, -7.58, 6.83], ["Si", -10.62, -4.57, 6.84], ["Si", -9.38, -6.82, 8.91], ["Si", -9.33, -1.3, 8.59], ["Si", -8.22, -3.33, 6.62], ["Si", -8.14, -0.71, 6.51], ["Si", -7.05, -2.74, 8.79], ["Si", -7.02, 2.65, 8.81], ["Si", -13.03, 0.54, 10.72], ["Si", -1.04, -4.63, 6.36], ["Si", -11.75, 1.17, 13.27], ["Si", -0.01, -1.3, 8.87], ["Si", -10.53, 4.55, 10.92], ["Si", 1.06, -0.4, 6.91], ["Si", -9.23, 5.9, 13.61], ["Si", 2.38, 2.89, 8.66], ["Si", -8.22, 8.93, 11.08], ["Si", -12.86, -0.62, 15.37], ["Si", -7.03, 9.53, 13.25], ["Si", 0.02, -5.37, 13.19], ["Si", -10.47, 0.65, 15.65], ["Si", -10.66, 3.68, 15.67], ["Si", -9.37, 1.44, 17.66], ["Si", -9.26, 6.72, 17.44], ["Si", -8.22, 4.8, 15.5], ["Si", -8.14, 7.58, 15.44], ["Si", -7.0, 5.44, 17.63], ["Si", -7.04, 10.97, 17.61], ["Si", -5.84, 8.94, 15.45], ["Si", -10.55, -0.64, 19.82], ["Si", -9.34, 5.39, 4.38], ["Si", -14.02, -1.3, 8.7], ["Si", -8.27, 0.76, 19.76], ["Si", -12.87, -0.7, 6.56], ["Si", -11.77, -2.75, 8.61], ["Si", -11.73, 2.7, 8.7], ["Si", -10.53, 0.72, 6.55], ["Si", -10.53, 3.34, 6.54], ["Si", -9.36, 1.26, 8.74], ["Si", -9.36, 6.81, 8.66], ["Ti", -1.15, -6.03, 11.06], ["Ti", -2.4, -8.03, 8.74], ["Ti", -1.13, 2.09, 11.05], ["Ti", -2.37, -0.04, 8.78], ["Ti", -3.51, -6.01, 15.43], ["Ti", 0.02, 4.03, 8.9], ["Ti", -1.28, -2.03, 15.44], ["Ti", -2.41, -3.92, 13.19], ["Ti", -3.48, -2.11, 2.18], ["Ti", 0.03, 0.06, 13.3], ["Ti", -5.81, -10.08, 6.64], ["Ti", 2.36, 4.15, 13.28], ["Ti", -3.49, -6.18, 6.66], ["Ti", -4.77, -8.1, 4.27], ["Ti", -1.11, -1.99, 6.6], ["Ti", -2.32, -4.05, 4.39], ["Ti", 1.19, 2.1, 6.59], ["Ti", 0.04, -0.08, 4.43], ["Ti", -3.54, 6.13, 11.07], ["Ti", -4.69, 4.07, 8.92], ["Ti", -5.78, -1.95, 15.3], ["Ti", -7.04, -4.03, 13.22], ["Ti", -3.53, 2.12, 15.42], ["Ti", -4.67, -0.05, 13.26], ["Ti", -1.17, 6.16, 15.36], ["Ti", -2.37, 4.11, 13.23], ["Ti", -8.25, -6.1, 6.7], ["Ti", -4.68, -3.95, 17.68], ["Ti", -5.79, -2.05, 6.61], ["Ti", -7.01, -4.06, 4.47], ["Ti", -3.57, 2.03, 6.63], ["Ti", -4.72, 0.07, 4.38], ["Ti", -5.88, -6.07, 11.09], ["Ti", -7.0, -8.11, 8.84], ["Ti", -3.51, -2.02, 10.99], ["Ti", -4.62, -3.97, 8.78], ["Ti", -10.57, -1.96, 15.43], ["Ti", -11.8, -4.07, 13.27], ["Ti", -8.31, 2.12, 15.36], ["Ti", -9.44, 0.05, 13.25], ["Ti", -5.88, 6.18, 15.42], ["Ti", -7.19, 4.14, 13.19], ["Ti", -8.13, -1.95, 19.79], ["Ti", -4.69, 8.2, 13.24], ["Ti", -10.54, -2.01, 6.48], ["Ti", -7.0, -0.01, 17.65], ["Ti", -8.13, 2.03, 6.56], ["Ti", -4.69, 4.12, 17.58], ["Ti", -5.86, 6.1, 6.68], ["Ti", -7.0, 3.97, 4.5], ["Ti", -8.28, -2.04, 10.99], ["Ti", -9.39, -3.99, 8.9], ["Ti", -5.89, 2.03, 11.03], ["Ti", -7.05, -0.04, 8.84], ["Ti", 1.09, -1.93, 11.08], ["Ti", -11.67, 4.04, 13.23], ["Ti", -8.27, 10.26, 15.41], ["Ti", -9.42, 8.39, 13.36], ["Ti", -10.58, 2.12, 19.83], ["Ti", -11.77, 0.1, 17.7], ["Ti", -12.94, 2.13, 6.54], ["Ti", -9.39, 4.15, 17.7], ["Ti", -10.55, 6.08, 6.53], ["Ti", -7.08, 8.22, 17.65], ["Ti", -12.87, -2.02, 11.0], ["Ti", -14.05, -4.03, 8.8], ["Ti", -10.62, 1.94, 10.86], ["Ti", -11.67, -0.06, 8.75], ["Ti", -8.36, 6.07, 11.07], ["Ti", -9.38, 4.01, 8.7]]}, "notes_on_the_results": {"doubts": ["A cell changed its shape by 3%, which a film's surroundings might not allow."]}, "run_times": ["relaxations with the learned potential PET-MAD, and not DFT, 5 runs (55 to 223 atoms): 32 to 73 s each on 4 vCPUs (AMD EPYC, Intel Xeon).", "PBEsol relaxation, in VASP, 5 runs (210 to 223 atoms): 702 to 6,081 s each on 32 vCPUs (AMD EPYC, Intel Xeon).", "r²SCAN single point with optical matrix elements, in VASP, 6 runs (210 to 223 atoms): 1,376 to 4,442 s each on 32 vCPUs (AMD EPYC, Intel Xeon).", "PBEsol single point with optical matrix elements, in VASP, 6 runs (210 to 223 atoms): 994 to 4,497 s each on 32 vCPUs (AMD EPYC, Intel Xeon).", "LDA single point with optical matrix elements, in VASP, 6 runs (210 to 223 atoms): 929 to 2,849 s each on 32 vCPUs (AMD EPYC, Intel Xeon)."]}